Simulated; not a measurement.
{"formula": "LiCdInSe3", "space_group": "Cm", "property": "band gap", "method": {"name": "HSE06, without phonons or spin–orbit coupling, but for the values that name the coupling", "program": "dft", "known_error": "In our tests on 150 semiconductors to which it gave 1 to 4 eV, HSE06 missed the measured gap by 0.3 eV on average, and was up to about 1 eV too narrow in ionic ones."}, "notes": ["In our tests on 16 gaps under 4 eV, HSE06 with the coupling was 0.2 eV narrower than measured on average, and it can be 1 eV narrower in an ionic crystal."], "structure": {"cell": {"a": 14.008, "b": 4.215, "c": 5.971, "beta": 115.11}, "sites": [["Li", "2a", 0, 0, 0], ["Cd", "2a", 0.3386, 0, 0.3228], ["In", "2a", 0.6633, 0, 0.6369], ["Se", "2a", 0.1614, 0, 0.9007], ["Se", "2a", 0.5026, 0, 0.2223], ["Se", "2a", 0.8381, 0, 0.5898]], "relaxed_in": "r²SCAN+rVV10", "starting_structure": "a calculated one, made by putting other elements into a structure from the Materials Project or the Crystallography Open Database and relaxing it with the learned potential PET-OMat"}, "values": {"band_gap_eV": 2.04, "gap_type": "direct", "valence_top_at": "Γ", "conduction_bottom_at": "Γ", "least_direct_gap_eV": 2.04, "band_gap_with_spin_orbit_eV": 1.96}, "ground_state": {"method": "r²SCAN+rVV10", "program": "dft", "energy_above_hull_meV_per_atom": 9, "band_gap_eV": 1.54, "magnetic_order": "none"}, "notes_on_the_results": {"notes": ["The gap with spin–orbit coupling is HSE06's, less the 0.08 eV that the coupling takes from the gap in r²SCAN on this structure."]}, "run_times": {"this_property": ["HSE06 single point (6 atoms, 72 k-points): 10 s on 16 vCPUs (AMD EPYC).", "r²SCAN single point, 2 runs (6 atoms): 11 s (64 k-points) and 32 s (243 k-points) on 4 vCPUs (Intel Xeon).", "r²SCAN single point with band energies, 2 runs (6 atoms, 64 k-points): 17 s (bands at 5 k-points) and 18 s (bands at 110 k-points) on 4 vCPUs (Intel Xeon).", "r²SCAN+SOC single point with band energies (6 atoms, 64 k-points, with a search for the band edges over many further k-points): 23 s on 16 vCPUs (Intel Xeon).", "Together these used 14 vCPU-minutes.", "Of these, the runs added for a study of the band edges with spin–orbit coupling (methods run: r²SCAN, r²SCAN+SOC) used 11 vCPU-minutes.", "A calculation may also rest on runs that weren't added for it."]}}